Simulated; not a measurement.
{"formula": "Sb2S3", "space_group": "Pnma", "property": "a dopant's or impurity's charge states, levels and formation energy", "of": {"defect": "Mg on Sb's site", "site": ["Sb", "4c", 0.029, 0.25, 0.1735]}, "series": ["Guests on Sb's site in Sb2S3 (Pnma)", "Mg on Sb's site in different crystals"], "results": {"r²SCAN+rVV10": {"method": {"name": "r²SCAN+rVV10 supercell at one k-point, searched from several starting structures in PBEsol, corrected for its size, and set against HSE06's band edges, with the energies of the states that are stable or nearly so from a larger supercell of 120 atoms at four k-points", "program": "VASP 6.6.1 for the supercells and the alignment of the band edges, and our DFT code for the host's permittivities, gap in HSE06 and competing phases, with our own scripts for the search, the relaxations and the size correction", "known_error": "As it's run here, 23 levels of single acceptors were 0.20 eV from measured ones on average, or 48% of their mean depth, and mostly too deep. It gave no value for 1 more, which may be the harder ones. The tests of the method as it's run here weren't blind: the calculation, and our rules for which values count, were refined after results on those cases had been seen, though nothing was fitted to them. With earlier builds and no larger supercell, a blind test missed our pass mark on 15 acceptors, whose depths were 0.20 eV from measured ones on average (75% of the mean depth), and mostly too large. Formation energies were checked only for 8 interstitial 3d metals in Si, and were 0.43 eV (16%) from measured ones on average, and mostly too low.", "formation_energies": "They are VASP's, all shifted by under 0.01 eV, which is our DFT code's difference from it on single points at a charge of −1, each with its own elements. That is because VASP's PAW files here are lighter."}, "values": {"host_band_gap_in_HSE06_eV": 1.83, "stable_charges": [1, -1], "transition_levels": [{"charges": "+1/-1", "above_valence_band_eV": 0.49, "below_conduction_band_eV": 1.33}], "formation_energy_with_fermi_level_at_valence_band_top_eV": {"+1": 0.43, "-1": 1.42}, "formation_energy_with_fermi_level_in_mid_gap_eV": 0.51, "growth_for_these_energies": {"favours_the_defect": "most", "chemical_potentials_from_elements_at_0_K_eV": {"Mg": -3.38, "Sb": -0.77}, "in_equilibrium_with": ["solid MgS₂ (structure by analogy)", "solid MgS from the Materials Project"]}}, "bader_charges": {"method": "Bader's partition of r²SCAN+rVV10's density in our DFT code, on VASP's structures and spins, in units of e. They are usually much smaller than formal charges.", "by_the_cell's_charge": {"+1": {"guest": 1.69, "atom_that_it_replaces": 1.28, "nearest_neighbours": [{"element": "S", "count": 4, "mean_charge": -0.92, "in_the_perfect_crystal": -0.87}]}, "−1": {"guest": 1.69, "atom_that_it_replaces": 1.28, "nearest_neighbours": [{"element": "S", "count": 4, "mean_charge": -1.04, "in_the_perfect_crystal": -0.85}]}}}, "second_code": {"method": "Our DFT code repeated the stable states in r²SCAN+rVV10 as single points on VASP's structures and spins, with its own PAW files and its own energies of the elements. It then searched each for a lower electronic state, with the spin free and the atoms held. The structures, the band edges, any change in a larger supercell and any hydrogen-like estimate are taken from the first calculation, so those aren't checked.", "levels_above_valence_band": {"(+1/−1)": {"VASP_eV": 0.49, "dft_eV": 0.49, "difference_as_percent_of_the_gap": -0.3}}, "formation_energy_from_the_elements_in_mid_gap": {"VASP_eV": -2.1, "dft_eV": -2.1, "difference_as_percent": -0.1}, "search_by_charge": {"+1": "It found no state more than 0.05 eV lower.", "−1": "It found no state more than 0.05 eV lower."}}}, "HSE06": {"method": {"name": "HSE06 supercell at one k-point, with the atoms relaxed from where r²SCAN+rVV10 left them after a search in PBEsol, and corrected for its size, with r²SCAN+rVV10's changes of energy in a larger supercell of 120 atoms at four k-points", "program": "Our DFT code, after the semilocal runs in VASP 6.6.1, with our own scripts for the search, the relaxations and the size correction", "known_error": "As it's run here, 22 levels of single acceptors were 0.12 eV from measured ones on average, or 29% of their mean depth. It gave no value for 2 more, which may be the harder ones. The tests of the method as it's run here weren't blind: the calculation, and our rules for which values count, were refined after results on those cases had been seen, though nothing was fitted to them."}, "values": {"host_band_gap_eV": 1.84, "stable_charges": [1, -1], "transition_levels": [{"charges": "+1/-1", "above_valence_band_eV": 0.54, "below_conduction_band_eV": 1.3}]}}, "DD-RSH-CAM": {"method": {"name": "DD-RSH-CAM supercell at one k-point, with the atoms relaxed from where r²SCAN+rVV10 left them after a search in PBEsol, and corrected for its size, with r²SCAN+rVV10's changes of energy in a larger supercell of 120 atoms at four k-points", "program": "Our DFT code, after the semilocal runs in VASP 6.6.1, with our own scripts for the search, the relaxations and the size correction", "known_error": "As it's run here, 20 levels of single acceptors were 0.53 eV from measured ones on average, or 122% of their mean depth, and mostly too deep. We count that as a miss. It gave no value for 4 more, which may be the harder ones. The tests of the method as it's run here weren't blind: the calculation, and our rules for which values count, were refined after results on those cases had been seen, though nothing was fitted to them."}, "values": {"host_band_gap_eV": 1.81, "stable_charges": [1, -1], "transition_levels": [{"charges": "+1/-1", "above_valence_band_eV": 0.54, "below_conduction_band_eV": 1.28}]}}}, "agreement": "The functionals r²SCAN+rVV10, HSE06 and DD-RSH-CAM agree that this defect can turn positive (a donor level) or negative (an acceptor level), and that it is stable at a charge of +1 and −1. A level counts here however deep it is, and needn't dope the crystal. The one level that can be compared is (+1/−1): r²SCAN+rVV10, HSE06 and DD-RSH-CAM put it 27%, 29% and 30% of the way up their gaps, and differ by 3% of the gap. These results aren't independent: the hybrids start from r²SCAN+rVV10's structures and spins, or from each other's, and try no other charge, and r²SCAN+rVV10 takes HSE06's band edges.", "formation_energy_from_the_elements_in_mid_gap": {"about": "The guest comes from its element at 0 K, and any atom that it replaces returns to its own, so no compound limits their chemical potentials. The Fermi level is in the middle of HSE06's gap, and each method has its own lowest charge there. The elements have r²SCAN's structures and magnetic orders in each method, but for weak moments and moves worth under 0.05 eV, and any change that r²SCAN found in a larger supercell is added in each. Unless it's noted otherwise, the r²SCAN and rev-vdW-DF2 values are VASP's, shifted by our DFT code's difference from it on single points in r²SCAN. The HSE06 value comes from the same code and supercells as its levels, with no dispersion forces. The rev-vdW-DF2 value comes from single points in VASP on r²SCAN's structures and spins, at each charge within 0.5 eV of the lowest in r²SCAN. HSE06's and rev-vdW-DF2's formation energies haven't been checked against measurements.", "r²SCAN+rVV10": {"program": "VASP, shifted towards our DFT code", "charge": -1, "energy_eV": -2.1}, "HSE06": {"program": "our DFT code", "charge": -1, "energy_eV": -2.08, "by_charge_with_fermi_level_at_valence_band_top_eV": {"+1": -2.24, "−1": -1.16}}, "rev-vdW-DF2": {"program": "VASP, shifted towards our DFT code", "charge": -1, "energy_eV": -1.88}, "agreement": {"on_the_sign": "they agree", "spread_eV": 0.22, "spread_as_percent_of_the_mean_size": 11}}, "explaining_quantities": {"about": "These are for the first supercell, and the charges that came out stable, except those whose energy is only an estimate. Each functional relaxes from the last one's structure, and stops once it's predicted to gain under 8 meV more (16 in r²SCAN, after its first step), so distances may be a few hundredths of an Å off its own minimum, or still the last one's. One k-point can split bonds that should be equal, by as much as 6% for a soft centre in a narrow gap, and so a splitting of that size doesn't show a real distortion. A guest's move off its site may be false too. Orbitals are Kohn–Sham ones at the supercell's one k-point, which misses the band edges, and count from that functional's own valence-band top with no correction for the cell's charge, so they aren't transition levels. The nearest atoms needn't all be bonded.", "host_band_edges_on_r²SCAN+rVV10's_structure_with_the_mean_potentials_aligned": {"r²SCAN+rVV10": {"valence_band_top_eV": 0.0, "conduction_band_bottom_eV": 1.45}, "HSE06": {"valence_band_top_eV": -0.23, "conduction_band_bottom_eV": 1.6}}, "host_static_permittivity_in_r²SCAN_principal_values": [11.1, 76.5, 126.2], "r²SCAN+rVV10": {"moments_and_shares": "within VASP's atomic spheres", "nearest_atoms_of_the_replaced_atom_Å": {"S": [2.53, 2.54, 2.55, 3.11, 3.13, 3.16]}, "by_charge": {"+1": {"nearest_atoms_Å": {"S": [2.47, 2.52, 2.53, 2.57, 3.08, 3.29]}, "guest_off_its_site_Å": 0.8, "largest_move_of_a_host_atom_Å": 1.09, "the_cell's_moment_μB": 0, "highest_filled_orbital": {"eV": -0.11, "percent_on_the_guest": 0}, "lowest_empty_orbital": {"eV": 1.65, "percent_on_the_guest": 0}}, "-1": {"no_atom_moved_in_this_functional": true, "nearest_atoms_Å": {"S": [2.48, 2.5, 2.53, 2.75, 3.24, 3.41]}, "guest_off_its_site_Å": 0.32, "largest_move_of_a_host_atom_Å": 0.29, "the_cell's_moment_μB": 0, "highest_filled_orbital": {"eV": -0.1, "percent_on_the_guest": 0}, "lowest_empty_orbital": {"eV": 1.83, "percent_on_the_guest": 0}}}}, "HSE06": {"moments_and_shares": "Hirshfeld's and Voronoi's, in our DFT code", "nearest_atoms_of_the_replaced_atom_Å": {"S": [2.51, 2.53, 2.53, 3.12]}, "by_charge": {"+1": {"nearest_atoms_Å": {"S": [2.47, 2.52, 2.53, 2.54]}, "guest_off_its_site_Å": 0.81, "largest_move_of_a_host_atom_Å": 1.05, "the_cell's_moment_μB": 0, "highest_filled_orbital": {"eV": -0.17, "percent_on_the_guest": 0}, "lowest_empty_orbital": {"eV": 2.13, "percent_on_the_guest": 1}}, "-1": {"nearest_atoms_Å": {"S": [2.47, 2.49, 2.51, 2.79]}, "guest_off_its_site_Å": 0.34, "largest_move_of_a_host_atom_Å": 0.29, "the_cell's_moment_μB": 0, "highest_filled_orbital": {"eV": -0.15, "percent_on_the_guest": 0}, "lowest_empty_orbital": {"eV": 2.24, "percent_on_the_guest": 0}}}}, "DD-RSH-CAM": {"moments_and_shares": "Hirshfeld's and Voronoi's, in our DFT code", "nearest_atoms_of_the_replaced_atom_Å": {"S": [2.51, 2.53, 2.53, 3.12]}, "by_charge": {"+1": {"nearest_atoms_Å": {"S": [2.47, 2.51, 2.54, 2.55]}, "guest_off_its_site_Å": 0.81, "largest_move_of_a_host_atom_Å": 1.08, "the_cell's_moment_μB": 0, "highest_filled_orbital": {"eV": -0.17, "percent_on_the_guest": 0}, "lowest_empty_orbital": {"eV": 2.09, "percent_on_the_guest": 1}}, "-1": {"nearest_atoms_Å": {"S": [2.47, 2.49, 2.51, 2.78]}, "guest_off_its_site_Å": 0.34, "largest_move_of_a_host_atom_Å": 0.29, "the_cell's_moment_μB": 0, "highest_filled_orbital": {"eV": -0.16, "percent_on_the_guest": 0}, "lowest_empty_orbital": {"eV": 2.23, "percent_on_the_guest": 0}}}}}, "structure": {"host": {"relaxed_in": "r²SCAN+rVV10", "relaxed_by": "our DFT code", "cell": {"a": 11.467, "b": 3.841, "c": 11.223}, "sites": [["Sb", "4c", 0.029, 0.25, 0.1735], ["Sb", "4c", 0.3524, 0.25, 0.9652], ["S", "4c", 0.0497, 0.25, 0.6223], ["S", "4c", 0.2047, 0.25, 0.3092], ["S", "4c", 0.3759, 0.25, 0.561]], "starting_structure": "a calculated one from the Materials Project"}, "defect_in_r²SCAN+rVV10": {"supercell_vectors_Å": [[0.0, 0.0, -11.223], [0.0, -11.467, 0.0], [-11.522, 0.0, 0.0]], "the_16_nearest_atoms_from_the_guest_by_charge_Å": {"+1": [["S", -1.73, 1.76, 0.1], ["S", 1.67, 1.59, 1.01], ["S", -0.38, -1.07, 2.26], ["S", 1.26, -0.32, -2.21], ["S", -0.44, -3.02, -0.43], ["S", -0.94, 2.76, -1.53], ["Sb", 3.56, 0.54, -0.13], ["S", -2.44, -0.26, -2.65], ["Sb", 1.51, 0.06, 3.41], ["Sb", 1.42, 1.86, -3.3], ["Sb", 1.49, -3.77, 1.32], ["Sb", -4.19, 0.62, -0.59], ["S", 3.42, -1.19, 2.31], ["Sb", -2.43, 0.03, 3.86], ["Sb", -0.44, -1.43, -4.34], ["Sb", -2.37, -3.71, 1.33]], "-1": [["S", 2.03, 0.94, 1.07], ["S", -2.07, 0.91, 1.08], ["S", -0.08, 1.81, -1.76], ["S", -0.03, -1.77, 2.1], ["S", 1.82, -1.07, -2.46], ["S", -1.96, -1.09, -2.57], ["Sb", 3.82, -0.14, -0.2], ["Sb", -3.89, -0.14, -0.19], ["S", -0.05, -3.91, -0.49], ["Sb", 1.8, 1.18, -3.43], ["Sb", 1.9, -0.81, 3.54], ["Sb", -0.02, 3.55, 2.06], ["Sb", -1.98, -0.8, 3.52], ["Sb", -1.91, 1.2, -3.47], ["S", 3.84, 1.85, -1.78], ["S", -3.91, 1.84, -1.8]]}}}, "notes": {"on all the methods": ["Charges from +1 to −1 were calculated, in a supercell of 60 atoms whose images lie 11.2 Å apart. There, at one mean-value k-point, away from Γ, VASP relaxed 44 defect structures with PBEsol, and then, with r²SCAN+rVV10, the best at each charge that the defect held. A relaxation stops, often at its first step in the second functional, once it is predicted to gain under 4 meV more in the first or 8 meV in the second (16 after its first step), and that gain is counted. One that runs out of steps may have up to 50 meV left. The size correction (after Kumagai and Oba) uses a static permittivity of 11 to 126 by axis. Of the structures in PBEsol, 16 began from random distortions on the reported site, at charges of +1 and −1, and ten of these came to no usable end. Where PBEsol left other forms near the best there, the lowest few were relaxed in r²SCAN+rVV10 too. Last, one in PBEsol began from the best structure of a nearby charge. That stage found no clearly lower state that is counted. Since the first supercell's size can decide between close structures, two more of them, at a charge of −1, were relaxed in r²SCAN+rVV10 in a larger one too. No clearly lower state came of that. Each of two sites of Sb had its own search through the charges. The numbers here are for the site Sb1, on which the defect costs least in r²SCAN+rVV10, to within 0.05 eV, at a charge of +1.", "The levels on the other site are only for information, and are from r²SCAN+rVV10's energies in the first supercell, counted from HSE06's valence-band top. On Sb2 it costs 0.19 eV less in mid-gap, and has (+1/−1) at 0.31 eV.", "This Mg has no valence electron left to give once the defect's charge is −1, so at +1 the further holes are on the host's atoms.", "Only the nearest neighbours are listed, so longer bonds may be left out.", "An element's sites are numbered in the order in which the structure lists them.", "Every value leaves out spin–orbit coupling, which in r²SCAN+rVV10 narrows the host's gap by 0.06 eV (4%).", "The host was relaxed with its symmetry kept. On a coarser k-mesh that both codes took, VASP's gap with the supercell's PAW files differs from our DFT code's in HSE06 by −0.042 eV (−2.3%), and in DD-RSH-CAM by −0.082 eV (−4.5%). The conduction-band bottom is set by our DFT code's gap, so depths below it from VASP's cells would change by as much against VASP's own.", "DD-RSH-CAM's share of exact exchange comes from the electronic permittivity in r²SCAN, and wasn't made self-consistent. Fitted to the screening in the random-phase approximation on r²SCAN's bands, its inverse range is 1.24 Å⁻¹.", "The search can still miss a lower structure. In 91 settled defects of a random sample, twelve further random starting structures at each charge that they held lowered the least energy at some Fermi level by over 0.1 eV in 11, in r²SCAN's first supercell. The median of those falls was 0.4 eV (17% of the gap), and the largest 1.9 eV. Counting unstable charges too, 27 of 424 states fell by over 0.1 eV. This record's values include no such further random structures.", "To scale any error here, 0.1 eV is 5.5% of this crystal's gap in HSE06. The tests and other runs of ours that the methods' notes cite mostly used earlier builds of the programs."], "on r²SCAN+rVV10": ["Aligned by the mean electrostatic potential, HSE06's valence-band top lies 0.23 eV below r²SCAN+rVV10's, and its conduction-band bottom 0.15 eV above r²SCAN+rVV10's, whose gap is 1.45 eV with the supercell's settings. Unless it is said below, a deep level stays put while those edges move, so its depth changes by that edge's shift.", "With r²SCAN+rVV10, VASP also relaxed the states that are stable or nearly so in a larger supercell, of 120 atoms whose images lie 16.0 Å apart, and corrected them likewise. That changed their energies by −0.08 eV at +1 and −0.07 eV at −1. In that cell they and the perfect crystal were last relaxed with four k-points in place of one, which by itself changed their energies by up to 0.02 eV. The results include those changes, while the structures are the first cell's. Any other charge takes the change of the nearest one that was repeated. Counting from the valence-band top, the first cell alone gave (+1/−1) at 0.49 eV.", "The level (+1/−1) takes more than one electron at once (negative U), and there the charge 0 lies 0.49 eV higher by a hydrogen-like estimate.", "At a charge of −1, it has 4 S at 2.48 to 2.75 Å, where Sb had 3 S at 2.54 Å, and lies 0.3 Å off the site. At a charge of +1, it has 4 S at 2.47 to 2.57 Å, where Sb had 3 S at 2.54 Å (of which 1 S is now 3.29 Å away), and lies 0.8 Å off the site, and one S atom has moved 1.1 Å towards the defect's site, and two S have formed a bond of 2.07 Å.", "With the Fermi level less than 0.41 eV below the conduction-band bottom its energy is below zero, so it would form until it had pushed the Fermi level back.", "The chemical potentials rest on energies at 0 K in r²SCAN+rVV10, by our DFT code, of the elements, the host and any competing phases, each relaxed within its symmetry and searched for lower magnetic states in small cells. Those phases were picked from lists of known and predicted crystals by earlier calculations and learned potentials' estimates, so one may have been missed. Unmeasured cells that seem to be only the host with a little of the guest weren't counted.", "The potentials depend on a compound of which our lists have no measured structure. If it isn't really so stable, the defect would usually cost less."], "on HSE06": ["Our DFT code then relaxed the perfect cell and two of the defect's structures in HSE06, on the same lattice but without dispersion forces. The perfect cell's atoms moved by up to 0.03 Å, which gained 0.14 eV, and the defect's structures were given the same moves beforehand. The valence-band top and the gap of 1.84 eV are HSE06's by our DFT code for the crystal's own cell, whose atoms were relaxed likewise, but on a k-mesh and with its symmetry kept. That widened the gap by 0.01 eV.", "At each structure's end our DFT code searched for a lower electronic state, with the net spin free. The atoms were held in that search, so it can miss a state that is lower only once they have moved. For the states that count it found none more than 0.03 eV lower.", "With r²SCAN+rVV10, VASP also relaxed the states that are stable or nearly so in a larger supercell, of 120 atoms whose images lie 16.0 Å apart, and corrected them likewise. That changed their energies by −0.08 eV at +1 and −0.07 eV at −1. In that cell they and the perfect crystal were last relaxed with four k-points in place of one, which by itself changed their energies by up to 0.02 eV. HSE06 wasn't run in that cell, and its energies at those charges are given the same changes. Any other charge takes the change of the nearest one that was repeated.", "As the Fermi level rises through the gap, the defect's charge goes from +1 to −1. (+1/−1) lies 0.54 eV above the valence-band top and 1.30 eV below the conduction-band bottom. It takes more than one electron at once (negative U), and there the charge 0 lies 0.54 eV higher by a hydrogen-like estimate.", "Counting from the valence-band top, the study from r²SCAN+rVV10's energies, in HSE06's gap of 1.83 eV on r²SCAN's structure, has (+1/−1) at 0.50 eV.", "At a charge of −1, it has 4 S at 2.47 to 2.79 Å, where Sb had 3 S at 2.50 to 2.53 Å, and lies 0.3 Å off the site. At a charge of +1, it has 4 S at 2.47 to 2.54 Å, where Sb had 3 S at 2.50 to 2.53 Å (of which 1 S is now 3.26 Å away), and lies 0.8 Å off the site, and one S atom has moved 1.0 Å towards the defect's site, and two S have formed a bond of 2.08 Å.", "The defect's own relaxation in HSE06 gained 0.05 eV at +1 and 0.01 eV at −1."], "on DD-RSH-CAM": ["Our DFT code then relaxed the perfect cell and two of the defect's structures in DD-RSH-CAM, on the same lattice but without dispersion forces. The perfect cell's atoms moved by up to 0.03 Å, which gained 0.10 eV, and the defect's structures were given the same moves beforehand. The valence-band top and the gap of 1.81 eV are DD-RSH-CAM's by our DFT code for the crystal's own cell, whose atoms were relaxed likewise, but on a k-mesh and with its symmetry kept. That widened the gap by 0.01 eV. DD-RSH-CAM's share of exact exchange falls from 100% at short range to 9% at long range, which is the inverse of the crystal's electronic permittivity, and is half way between at 0.4 Å.", "At each structure's end our DFT code searched for a lower electronic state, with the net spin free. The atoms were held in that search, so it can miss a state that is lower only once they have moved. For the states that count it found none more than 0.03 eV lower.", "With r²SCAN+rVV10, VASP also relaxed the states that are stable or nearly so in a larger supercell, of 120 atoms whose images lie 16.0 Å apart, and corrected them likewise. That changed their energies by −0.08 eV at +1 and −0.07 eV at −1. In that cell they and the perfect crystal were last relaxed with four k-points in place of one, which by itself changed their energies by up to 0.02 eV. DD-RSH-CAM wasn't run in that cell, and its energies at those charges are given the same changes. Any other charge takes the change of the nearest one that was repeated.", "As the Fermi level rises through the gap, the defect's charge goes from +1 to −1. (+1/−1) lies 0.54 eV above the valence-band top and 1.28 eV below the conduction-band bottom. It takes more than one electron at once (negative U), and there the charge 0 lies 0.53 eV higher by a hydrogen-like estimate.", "Counting from the valence-band top, the study from r²SCAN+rVV10's energies, in HSE06's gap of 1.8 eV, has (+1/−1) at 0.50 eV. That puts (+1/−1) 1.33 eV below HSE06's conduction-band bottom.", "At a charge of −1, it has 4 S at 2.47 to 2.78 Å, where Sb had 3 S at 2.50 to 2.53 Å, and lies 0.3 Å off the site. At a charge of +1, it has 4 S at 2.47 to 2.55 Å, where Sb had 3 S at 2.50 to 2.53 Å (of which 1 S is now 3.28 Å away), and lies 0.8 Å off the site, and one S atom has moved 1.1 Å towards the defect's site, and two S have formed a bond of 2.07 Å.", "The defect's own relaxation in DD-RSH-CAM gained 0.04 eV at +1 and 0.01 eV at −1."]}, "run_times": ["HSE06 single point, with a search for lower states, in our DFT code (60 atoms): 141 s on 8 vCPUs (AMD EPYC).", "HSE06 relaxation, with a search for lower states, in our DFT code, 3 runs (60 atoms): 279 to 469 s each on 8 vCPUs (AMD EPYC, Intel Xeon).", "HSE06 band edges of the host in our DFT code, 2 runs (20 atoms): 21 to 49 s each on 16 vCPUs (AMD EPYC, Intel Xeon).", "HSE06 relaxation of the host's own cell in our DFT code (20 atoms): 162 s on 8 vCPUs (Intel Xeon).", "DD-RSH-CAM single point, with a search for lower states, in our DFT code (60 atoms): 539 s on 8 vCPUs (Intel Xeon).", "DD-RSH-CAM relaxation, with a search for lower states, in our DFT code, 3 runs (60 atoms): 228 to 542 s each on 8 vCPUs (AMD EPYC).", "DD-RSH-CAM band edges of the host in our DFT code, 2 runs (20 atoms): 25 to 55 s each on 16 vCPUs (AMD EPYC, Intel Xeon).", "DD-RSH-CAM relaxation of the host's own cell in our DFT code (20 atoms): 129 s on 8 vCPUs (AMD EPYC).", "HSE06 single point of a reference in our DFT code, 2 runs (2 atoms): 17 to 18 s each on 8 vCPUs (AMD EPYC).", "r²SCAN+rVV10 single point, with a search for lower states, in our DFT code, 3 runs (60 atoms): 37 to 95 s each on 8 vCPUs (AMD EPYC, Intel Xeon).", "r²SCAN+rVV10 single point of a reference in our DFT code, 2 runs (2 atoms): 6 to 8 s each on 8 vCPUs (Intel Xeon)."]}